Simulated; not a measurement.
{"material": "amorphous Ni₆₄Al₂₀P₁₆", "nominal_atomic_percent": {"Al": 20.0, "Ni": 64.0, "P": 16.0}, "how_its_cells_were_made": "The learned potential PET-MAD-S 1.6 cooled 6 melts of about 100 atoms (starting temperature 1600 to 1900 K) at 18 to 21 K/ps, with its pressure corrected to DFT's, to 45% of their starting temperature, and then to 300 K in a few ps. VASP, in r²SCAN at one k-point, without spin, then relaxed each glass's atoms and volume at 0 K. So fast a quench leaves more disorder than a real glass has, and the composition may really crystallise or unmix.", "cells": 6, "density": {"method": "The volume that VASP's r²SCAN gave after the learned potential's quench.", "known_error": "Against 31 measured amorphous metals it was 3% high on average, and its root-mean-square error in a change was 9%.", "g_per_cm3": 6.93}, "resistivity": {"method": "Calculated by the Kubo–Greenwood formula, in r²SCAN without spin, by our plane-wave PAW DFT code, at 500 eV on a shifted 3×3×3 mesh. The formula's delta function is broadened to a half-width of 0.1 eV at 1/e of its height. The cells' conductivities are averaged over the axes and then over the cells. The structure is VASP's relaxed one, with no thermal motion, so the temperature enters only by the Fermi function. Spin–orbit coupling, localisation beyond the cell, and a real sample's impurities, voids and surfaces are left out.", "known_error": "It narrowly missed our bar on 93 measured amorphous metals with under 40% of Mn, Fe and Co. It was about 10% low on average, and the root-mean-square error of the logarithm was 26% (32% among films), against 53% for one constant. By a split made afterwards, the 71 that are based on transition metals give 21% against 28%, with 83% of clearly different pairs in the right order, where our bar is 85%. All ten that measure over 300 µΩ cm came out at 0.4 to 0.7 of that. Only one of the 93 held nitrogen, and none was a boride or phosphide of an early transition metal.", "numerical_tests": "In tests on other cells, a 4×4×4 mesh moved seven resistivities by −2 to +7%. In PBEsol, 200 atoms moved three glasses' by about 1%, and raised a better conductor's by 19%. Our own sum on VASP's matrix elements agreed within 3% in three cells, in r²SCAN and PBEsol.", "at_300_k_microohm_cm": 153.0, "its_standard_error_over_the_cells": 4.0, "by_cell_microohm_cm": {"1": 150.0, "2": 159.0, "3": 161.0, "4": 138.0, "5": 159.0, "6": 152.0}, "at_other_broadenings_microohm_cm": {"0.05 eV": 168.0, "0.2 eV": 148.0, "0.4 eV": 155.0}, "notes_on_the_results": {"cautions": ["Among the checked alloys that were calculated at 100 to 200 µΩ cm, one constant did as well as this method (22%), so a small difference from another such alloy may not be real."]}}, "thermal_conductivity": {"method": "The electrons' part is from the same Kubo–Greenwood sums, in r²SCAN without spin, by our plane-wave PAW DFT code. The vibrations' part is by the harmonic theory of Allen and Feldman, in r²SCAN without spin, by our plane-wave PAW DFT code. That relaxed the atoms of cells 1 and 2 again, and found the force constants by perturbation theory, at 500 eV and Γ with the levels smeared by 0.2 eV. They were interpolated to 4×4×4 wavevectors, and the theory's delta function was given a standard deviation of 0.69 to 0.7 meV. The structure is frozen at every temperature. Anharmonicity and the long free paths of sound waves are left out.", "known_error": "It failed our check on 17 totals from laboratories, with a root-mean-square error of the logarithm of 44%, against 42% for a guess from one resistivity for all. Without one paper's three Fe–Sn films, whose values are indirect, those are 27 and 39%. By a split made afterwards, the seven non-magnetic ones, all bulk glasses of Zr or Pd, give 9 and 15%, but are too few to judge by. The electrons' part has the resistivity's error. In five non-magnetic glasses the vibrations' part was 0.4 to 0.8 of what the measured total leaves after the Wiedemann–Franz law. Only room temperature was compared.", "total_at_300_k_w_per_m_k": 5.52, "electrons_part_at_300_k_w_per_m_k": 4.77, "their_lorenz_number_v2_per_k2": 2.43e-08, "vibrations_part_at_300_k_w_per_m_k": 0.75, "total_by_temperature_w_per_m_k": {"100 K": 2.13, "150 K": 3.02, "200 K": 3.86, "250 K": 4.69, "300 K": 5.52, "400 K": 7.19, "500 K": 8.87, "600 K": 10.5}}, "thermopower": {"method": "The same Kubo–Greenwood sums, in r²SCAN without spin, by our plane-wave PAW DFT code.", "known_error": "It isn't converged in the mesh or the broadening, and halving or doubling that flipped its sign in about a third of 270 alloys. In three papers' nine glasses, eight of them based on Ca or Ga, its sign was right, and its root-mean-square error was 4 µV/K, against 6 for guessing zero. It didn't follow their changes with composition.", "at_300_k_microvolt_per_k": 3.9, "its_standard_error_over_the_cells": 2.0, "at_other_broadenings_microvolt_per_k": {"0.05 eV": 3.5, "0.2 eV": 1.5}}, "density_of_states": {"method": "Our sums over the same levels, in r²SCAN without spin, by our plane-wave PAW DFT code, each broadened by exp(−x²/s²) with s = 0.15 eV, and counting both spins.", "known_error": "It wasn't checked against measurements. A measured Sommerfeld coefficient is larger than the bare one, by the electrons' coupling to vibrations and spins.", "at_the_fermi_level_per_ev_and_atom": 0.47, "bare_sommerfeld_coefficient_mj_per_k2_and_mole_of_atoms": 1.1, "by_depth_below_the_fermi_level_per_ev_and_atom": {"0.5 eV": 0.84, "1 eV": 1.67, "1.5 eV": 2.03, "2 eV": 1.74, "2.5 eV": 1.63, "3 eV": 1.67, "3.5 eV": 1.33, "4 eV": 0.75, "4.5 eV": 0.37, "5 eV": 0.38, "5.5 eV": 0.45, "6 eV": 0.4, "6.5 eV": 0.33, "7 eV": 0.29, "7.5 eV": 0.26, "8 eV": 0.21}}, "thermodynamics": {"method": "Our harmonic sums over the modes of cells 1 and 2, in r²SCAN without spin, by our plane-wave PAW DFT code, at constant volume and with no part for electrons or spins.", "known_error": "They weren't checked against measurements. They leave out anharmonicity, expansion, the glass transition and the configurational entropy.", "heat_capacity_j_per_g_k": {"100 K": 0.254, "150 K": 0.354, "200 K": 0.411, "250 K": 0.444, "300 K": 0.465, "400 K": 0.488, "500 K": 0.499, "600 K": 0.505}, "vibrational_entropy_at_300_k_j_per_k_and_mole_of_atoms": 27.6, "zero_point_energy_mev_per_atom": 42.1}, "run_times": ["r²SCAN ground state and Kubo–Greenwood sums in our DFT code, 6 runs (100 atoms): 156 to 198 s each on 16 vCPUs (AMD EPYC).", "r²SCAN relaxation, perturbation theory and Allen–Feldman sums in our DFT code, 2 runs (100 atoms): 467 to 631 s each on 16 vCPUs (AMD EPYC)."]}